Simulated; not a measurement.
{"formula": "ZrTi5Fe6", "space_group": "Cmmm", "property": "magnetic ground state among collinear orders", "method": {"name": "r²SCAN", "program": "dft", "known_error": "On metals of V to Ni other than oxides and halides in our tests, it told rightly whether a magnet has a net moment or is an antiferromagnet in 82 of 96, made strong magnets' net moments 14% too large on average, and gave moments to 13 of 22 that have no magnetic order. Its competing phases and elements may have used any of our builds. Put on one zero, their energies agreed within 0.13 meV per atom in nine of ten, but about one magnetic run in fifty ended in another state."}, "notes": ["r²SCAN puts the magnetic metals Cr, Fe and Co too low in energy beside many of their compounds, so one that has been made can seem unstable, most of all where that element is among its competing phases."], "structure": {"cell": {"a": 4.208, "b": 12.637, "c": 5.956}, "sites": [["Zr", "2a", 0, 0, 0], ["Ti", "2d", 0, 0, 0.5], ["Ti", "4i", 0, 0.3298, 0], ["Ti", "4j", 0, 0.3331, 0.5], ["Fe", "4l", 0, 0.5, 0.2588], ["Fe", "8n", 0, 0.1698, 0.2543]], "relaxed_in": "r²SCAN", "starting_structure": "a calculated one from the Alexandria database"}, "values": {"magnetic_order": "none", "kind_of_order_is_decided_in_this_method": true, "net_moment_μB_per_formula_unit": 0.0}, "ground_state": {"method": "r²SCAN", "program": "dft", "energy_above_hull_meV_per_atom": 58}, "notes_on_the_results": {"notes": ["This is the lowest state found from 15 collinear starts. With the two compared states relaxed and with the full k-points, the best magnetic state is ferrimagnetic, with moments of up to 2.0 μB, and lies 5.1 meV per Fe higher."]}}